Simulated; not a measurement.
{"formula": "Ca2Pd4InSb3", "space_group": "P-4m2", "property": "relaxed structure and formation energy", "method": {"name": "r²SCAN", "program": "dft", "known_error": "On compounds other than oxides and halides in our tests, it missed measured formation enthalpies by 0.06 eV per atom and volumes by 1.6% on average. Its competing phases and elements may have used any of our builds. Put on one zero, their energies agreed within 0.13 meV per atom in nine of ten, but about one magnetic run in fifty ended in another state."}, "notes": ["A learned potential took the relaxation's first steps, and DFT finished it. No distortion of lower symmetry was looked for, except any that an order of spins or orbitals brings, so the crystal may be unstable against one.", "The values with spin–orbit coupling rest on a further run, with no atom moved. All the others leave it out.", "The hull is built from a list of measured and predicted phases of these elements, in the same method. Most of those were relaxed by a learned potential and then loosely by DFT, which in a few left the potential's cell as it was.", "In our tests the cohesive energies of 22 transition metals missed by 0.4 eV per atom on average, and a compound carries its elements' errors in proportion.", "The states at the Fermi level are averaged over about 0.1 eV.", "A label such as Pd1 counts that element's sites, in the structure's order.", "Our list of phases has no other structure of this formula, so none was compared."], "structure": {"cell": {"a": 4.467, "c": 11.137}, "sites": [["Ca", "2g", 0, 0.5, 0.2369], ["Pd", "1a", 0, 0, 0], ["Pd", "1b", 0.5, 0.5, 0], ["Pd", "2g", 0, 0.5, 0.6362], ["In", "1c", 0.5, 0.5, 0.5], ["Sb", "1d", 0, 0, 0.5], ["Sb", "2g", 0, 0.5, 0.8684]], "relaxed_in": "r²SCAN", "before_relaxation": {"source": "a calculated one from the Alexandria database", "space_group": "P-4m2", "cell": {"a": 4.522, "c": 11.133}, "sites": [["Ca", "2g", 0, 0.5, 0.2352], ["Pd", "1a", 0, 0, 0], ["Pd", "1b", 0.5, 0.5, 0], ["Pd", "2g", 0, 0.5, 0.6371], ["In", "1c", 0.5, 0.5, 0.5], ["Sb", "1d", 0, 0, 0.5], ["Sb", "2g", 0, 0.5, 0.8699]]}}, "values": {"formation_energy_eV_per_atom": -0.768, "energy_above_hull_meV_per_atom": 45, "cohesive_energy_eV_per_atom": 3.83, "band_gap_eV": 0.0, "states_at_fermi_level_per_eV_per_atom": 0.47, "unenhanced_sommerfeld_coefficient_mJ_per_K2_per_mol_of_atoms": 1.11, "density_g_per_cm3": 7.37, "volume_Å3_per_atom": 22.22, "magnetic_order": "none", "formation_energy_with_spin_orbit_eV_per_atom": -0.763, "band_gap_with_spin_orbit_eV": 0.0, "states_at_fermi_level_with_spin_orbit_per_eV_per_atom": 0.47, "dimensions_of_bonding": 3, "is_polar": false, "nearest_neighbours_Å": {"Pd–Sb": 2.59, "Pd–In": 2.7, "Ca–Sb": 3.37}, "neighbours": {"Ca": "6 Sb (4 at 3.37 and 2 at 3.68 Å), 8 Pd at 3.46 Å and 2 In at 3.68 Å [1 more Sb at 4.10 Å]", "Pd1 and Pd2": "4 Sb at 2.67 Å, 4 Pd at 3.16 Å and 4 Ca at 3.46 Å", "Pd3": "3 Sb (1 at 2.59 and 2 at 2.70 Å), 2 In at 2.70 Å and 4 Ca at 3.46 Å", "In": "4 Pd at 2.70 Å, 4 Sb at 3.16 Å and 4 Ca at 3.68 Å [distorted cuboctahedron]", "Sb1": "4 Pd at 2.70 Å, 4 In at 3.16 Å and 4 Ca at 3.68 Å [distorted cuboctahedron]", "Sb2": "5 Pd (1 at 2.59 and 4 at 2.67 Å) and 4 Ca at 3.37 Å"}, "lowest_mixture_of_other_formulas": [{"formula": "CaPdSb", "space_group": "Pnma", "share_of_atoms": 0.6, "formation_energy_eV_per_atom": -1.014, "structure_is_from": "the Materials Project"}, {"formula": "Pd3InSb2", "space_group": "Cmcm", "share_of_atoms": 0.3, "formation_energy_eV_per_atom": -0.491, "structure_is_from": "Alexandria"}, {"formula": "Pd13In9", "space_group": "P-3m1", "share_of_atoms": 0.052, "formation_energy_eV_per_atom": -0.588, "structure_is_by_analogy": true}, {"formula": "Pd2In3", "space_group": "P-3m1", "share_of_atoms": 0.048, "formation_energy_eV_per_atom": -0.556, "structure_is_from": "the Materials Project"}], "energy_above_that_mixture_meV_per_atom": 45}, "notes_on_the_results": {"notes": ["The formation energy is relative to fcc Ca, fcc Pd (ferromagnetic in r²SCAN, unlike the real metal; the moments lower that metal by about 10 meV per Pd atom), tetragonal In and rhombohedral Sb.", "No lower state came from starting with parallel or opposed spins."]}, "run_times": {"relaxation_and_ground_state": ["The learned potential PET-MAD, first guess at the structure, which DFT may not use (10 atoms): 12 s on 4 vCPUs (Intel Xeon).", "r²SCAN single point, 8 runs: from 18 s (10 atoms, 144 k-points, light settings) to 1.9 min (20 atoms, 72 k-points, spin-polarised, light settings) on 4 vCPUs (Intel Xeon), summing to 5.9 min.", "r²SCAN single point, 2 runs (20 atoms, 72 k-points, spin-polarised, light settings): 15 to 19 s each on 16 vCPUs (AMD EPYC).", "r²SCAN relaxation (10 atoms, 196 k-points, 4 steps): 8 s on 16 vCPUs (AMD EPYC).", "r²SCAN single point with band energies (10 atoms, 196 k-points, bands at 121 k-points): 24 s on 16 vCPUs (Intel Xeon).", "r²SCAN single point with density of states (10 atoms, 147 k-points, 1,176-point k-mesh for the density of states): 10 s on 16 vCPUs (AMD EPYC).", "r²SCAN+SOC single point with density of states (10 atoms, 147 k-points, 1,176-point k-mesh for the density of states): 71 s on 16 vCPUs (Intel Xeon).", "Together these used 64 vCPU-minutes."]}}